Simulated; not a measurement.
{"formula": "CaInVF6", "space_group": "P312", "property": "refractive index and optical absorption", "method": {"name": "r²SCAN+U by independent particles, moved to HSE06's gap, without excitons, local fields, phonons or spin–orbit coupling", "program": "dft", "known_error": "We have no test on magnets, and in our tests on 54 other crystals with direct gaps over 1.2 eV, it missed the refractive index measured below the gap by 3% on average."}, "notes": ["In a magnet one shift for all transitions is crude, and those within an ion's own shell, which colour many such crystals, are missing.", "Spin–orbit coupling, which is left out, may change the gap and this spectrum.", "The onsets share the error of HSE06's gap. In our tests on 44 magnetic insulators of 3d metals, HSE06 missed the measured gap, mostly an edge of absorption, by 0.7 eV on average, and was usually too wide.", "Coordinates of k are in the reciprocal axes of the conventional cell.", "The remaining notes are on the crystal's structure and ground state.", "In our tests on five chlorides and bromides, the gap in r²SCAN with a U was up to 1.5 eV too narrow. We have tested no fluoride, whose gap may be several eV too narrow.", "r²SCAN+U can choose the wrong magnetic order, or give one to a crystal that really has none."], "caution": "Some of these results are doubtful; see the notes after them.", "values": {"refractive_index_at_long_wavelengths": 1.57, "electronic_permittivity": 2.46, "refractive_index_at_589_nm": 1.59, "refractive_index_at_589_nm_by_polarisation": {"across c": 1.6, "along c": 1.58}, "birefringence_at_long_wavelengths": 0.022, "birefringence_at_589_nm": 0.025, "abbe_number": 32, "onset_of_direct_absorption_at_1_per_μm_eV": 4.25, "onset_above_band_gap_eV": 1.01, "onset_of_direct_absorption_at_10_per_μm_eV": 6.11, "direct_absorption_at_589_nm_per_μm": 0, "efficiency_of_an_ideal_solar_cell_0.5_μm_thick_by_direct_absorption_percent": 0.8}, "structure": {"cell": {"a": 5.712, "c": 5.647}, "sites": [["Ca", "1a", 0, 0, 0], ["In", "1d", "1/3", "2/3", 0.5], ["V", "1e", "2/3", "1/3", 0], ["F", "6l", 0.3732, 0.0576, 0.8089]], "relaxed_in": "r²SCAN+U (U = 1 eV on V)", "starting_structure": "a calculated one from the Alexandria database"}, "ground_state": {"method": "r²SCAN+U", "program": "dft", "energy_above_hull_meV_per_atom": 83, "magnetic_order": "ferromagnetic", "kind_of_order_is_decided_in_this_method": false}, "notes_on_the_results": {"notes": ["Every transition is moved up by 1.56 eV, which makes the least direct gap 3.25 eV, as in HSE06. That is also its band gap, to within 0.02 eV.", "The transition across r²SCAN+U's least direct gap, at a point near k = (0.67, −0.33, 0.1), is weak: its Kane energy 2|p|²/m is 0.02 eV, as a mean over polarisations (0.03 across c and 0.00 along c). No transition at that point up to 3.0 eV higher has a mean Kane energy of 1 eV.", "Direct absorption that is under 1 per μm, but can still matter in a thick piece, begins at the least direct gap of 3.25 eV.", "Some polarisation reaches 1 per μm at 3.30 eV, but from 3.40 to 4.19 eV none does, and only at 4.27 eV do they all. By axis, it is first reached at 3.30 eV across c and 4.19 eV along c. In between, the strongest absorption falls back to 0.00 per μm, at 3.79 eV.", "Up to 10 eV, the mean ε₂, smoothed by 0.1 eV, has peaks of 0.13 at 4.4 eV, 0.45 at 5.4 eV, 3.1 at 6.6 eV and 3.4 at 7.1 eV.", "A weaker band lies below the main absorption, and the onset at 1 per μm may be either's.", "The remaining notes are on the crystal's structure and ground state.", "The magnetic order is undecided, since the lowest states are too close to rank with confidence.", "The gap depends on the order: in r²SCAN+U and on the same k-points, another state, with opposed spins and no net moment, has a gap that is 0.13 eV wider."]}, "run_times": {"this_property": ["HSE06 single point with band energies (9 atoms, 4×4×4 k-mesh, bands at 2 k-points, spin-polarised): 43 s on 16 vCPUs (AMD EPYC).", "r²SCAN+U single point with independent-particle optics, 2 runs (9 atoms, 384 k-points, spin-polarised): 1.7 min (1 k-point for the optics, 25 empty bands) and 14 min (43 empty bands, k·p interpolation between the k-points) on 4 vCPUs (AMD EPYC).", "Together these used 74 vCPU-minutes."]}}